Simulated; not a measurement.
{"material": "amorphous Ge₀.₇Si₀.₃O₂ on 4H-SiC", "family": "amorphous insulators on GaN and silicon carbide", "design": {"channel": "4H-SiC", "host": "Ge", "guest": "Si", "share": 0.3, "nitrogen": 0}, "what": "one periodic stack of amorphous Ge₀.₇Si₀.₃O₂ and 4H-SiC(0001), with two interfaces", "formula": "C120Ge25H24O84Si131", "method": "Quenched from the melt with the learned potential PET-MAD, and partly relaxed in r²SCAN with the channel's inner planes held. The barriers use this stack's line-up, HSE06 edges for the channel, and dielectric-dependent PBE0 edges for the vibrating glass. The channel is two mirrored halves, whose backs are capped with hydrogen and face each other across a gap.", "check_against_measurements": {"summary": "Barriers for holes were compared with 18 photoemission values from three groups, mostly of simple oxides on GaN. A change of insulator within one group's values was 0.63 eV off, against 1.03 eV for predicting no change, but among the metal oxides alone it was hardly better than predicting no change. Barriers for electrons failed the same check (1.6 eV off, no better than no change), and oxynitrides, the interface's own dipole and the other properties are unchecked.", "properties": {"barrier for holes": {"bar": "missed, with an error in a change of 0.63 eV, where 0.5 was allowed and predicting no change gives 1.03", "least_change_taken_as_resolved": "0.65 eV"}}, "failed": {"barrier for electrons": "an error in a change of 1.63 eV, against a bar of 0.50 and 1.60 for predicting no change"}}, "known_limit": "Against 12 measured cases on GaN and SiC, ten of this method's conduction edges were within about 0.8 eV, as often high as low. MgO's was about 3 eV too low, and that of an oxide of Al and Ti 1.5 eV too high. So a change in the barrier for electrons between insulators was no better than predicting none.", "caveats": ["By our own rule, a cell is partly crystallised if its cations' strongest Bragg peak is over half a perfect crystal's. Glassy ones have 0.15 to 0.4 of it, and some lie between.", "The hybrid's gaps of these glasses can miss those of real films by about 2 eV either way. Silica's is 9.9 eV against a measured 8.9 (Afanas'ev and Stesmans, 2000), and MgO's barriers on GaN are 2.3 eV for holes and 0.1 for electrons, against a measured 1.2 and 2.8 (Supardan and colleagues, 2019)."], "quench_ps": 13.8, "partly_crystallised": false, "strongest_bragg_peak_of_the_cations": 0.191, "barriers_ev": {"electrons": 1.196, "holes": 3.114}, "r2scan_gap_at_one_k_point_ev": 2.252, "largest_force_left_ev_angstrom": 0.04, "structure_from_learned_potential": {"lattice_angstrom": [[9.228, 5.328, 0.0], [-9.228, 5.328, 0.0], [0.0, 0.0, 46.889]], "sites_fractional": [["Si", 0.0008, 0.4976, 0.5853], ["Si", 0.1682, 0.8358, 0.5844], ["Si", 0.0089, 0.0038, 0.5847], ["Si", 0.1629, 0.3289, 0.5843], ["Si", 0.3323, 0.6666, 0.5851], ["Si", 0.3379, 0.1745, 0.5831], ["Si", 0.5023, 0.5026, 0.5834], ["Si", 0.6685, 0.8322, 0.5859], ["Si", 0.5008, 0.0013, 0.5834], ["Si", 0.6671, 0.332, 0.5826], ["Si", 0.8363, 0.6666, 0.5846], ["Si", 0.8293, 0.1669, 0.5848], ["C", 0.1661, 0.6668, 0.5716], ["C", 0.3346, 0.0034, 0.5713], ["C", 0.17, 0.1687, 0.5698], ["C", 0.332, 0.4992, 0.5717], ["C", 0.5011, 0.8331, 0.5719], ["C", 0.5036, 0.3372, 0.57], ["C", 0.6695, 0.6682, 0.5712], ["C", 0.8362, 0.0013, 0.573], ["C", 0.6662, 0.1658, 0.5694], ["C", 0.8352, 0.4996, 0.5714], ["C", 0.0012, 0.834, 0.5712], ["C", 0.9979, 0.3314, 0.5713], ["Si", 0.1663, 0.6664, 0.5311], ["Si", 0.3333, 0.0006, 0.5308], ["Si", 0.167, 0.1669, 0.5303], ["Si", 0.3327, 0.4998, 0.5311], ["Si", 0.5003, 0.8331, 0.5312], ["Si", 0.5005, 0.334, 0.5301], ["Si", 0.6674, 0.6673, 0.5309], ["Si", 0.8337, 0.0002, 0.5316], ["Si", 0.6668, 0.1664, 0.53], ["Si", 0.834, 0.5, 0.5309], ["Si", 0.0, 0.8334, 0.5309], ["Si", 0.9993, 0.3328, 0.5309], ["C", 0.1667, 0.5, 0.5174], ["C", 0.3333, 0.8333, 0.5174], ["C", 0.1667, 1.0, 0.5174], ["C", 0.3333, 0.3333, 0.5174], ["C", 0.5, 0.6667, 0.5174], ["C", 0.5, 0.1667, 0.5174], ["C", 0.6667, 0.5, 0.5174], ["C", 0.8333, 0.8333, 0.5174], ["C", 0.6667, 1.0, 0.5174], ["C", 0.8333, 0.3333, 0.5174], ["C", 0.0, 0.6667, 0.5174], ["C", 0.0, 0.1667, 0.5174], ["Si", 0.1667, 0.5, 0.477], ["Si", 0.3333, 0.8333, 0.477], ["Si", 0.1667, 1.0, 0.477], ["Si", 0.3333, 0.3333, 0.477], ["Si", 0.5, 0.6667, 0.477], ["Si", 0.5, 0.1667, 0.477], ["Si", 0.6667, 0.5, 0.477], ["Si", 0.8333, 0.8333, 0.477], ["Si", 0.6667, 1.0, 0.477], ["Si", 0.8333, 0.3333, 0.477], ["Si", 0.0, 0.6667, 0.477], ["Si", 0.0, 0.1667, 0.477], ["C", 0.1667, 0.6667, 0.4636], ["C", 0.3333, 0.0, 0.4636], ["C", 0.1667, 0.1667, 0.4636], ["C", 0.3333, 0.5, 0.4636], ["C", 0.5, 0.8333, 0.4636], ["C", 0.5, 0.3333, 0.4636], ["C", 0.6667, 0.6667, 0.4636], ["C", 0.8333, 0.0, 0.4636], ["C", 0.6667, 0.1667, 0.4636], ["C", 0.8333, 0.5, 0.4636], ["C", 0.0, 0.8333, 0.4636], ["C", 0.0, 0.3333, 0.4636], ["Si", 0.1667, 0.6667, 0.4233], ["Si", 0.3333, 0.0, 0.4233], ["Si", 0.1667, 0.1667, 0.4233], ["Si", 0.3333, 0.5, 0.4233], ["Si", 0.5, 0.8333, 0.4233], ["Si", 0.5, 0.3333, 0.4233], ["Si", 0.6667, 0.6667, 0.4233], ["Si", 0.8333, 0.0, 0.4233], ["Si", 0.6667, 0.1667, 0.4233], ["Si", 0.8333, 0.5, 0.4233], ["Si", 0.0, 0.8333, 0.4233], ["Si", 0.0, 0.3333, 0.4233], ["C", 1.0, 0.5, 0.41], ["C", 0.1667, 0.8333, 0.41], ["C", 0.0, 0.0, 0.41], ["C", 0.1667, 0.3333, 0.41], ["C", 0.3333, 0.6667, 0.41], ["C", 0.3333, 0.1667, 0.41], ["C", 0.5, 0.5, 0.41], ["C", 0.6667, 0.8333, 0.41], ["C", 0.5, 1.0, 0.41], ["C", 0.6667, 0.3333, 0.41], ["C", 0.8333, 0.6667, 0.41], ["C", 0.8333, 0.1667, 0.41], ["Si", 1.0, 0.5, 0.3697], ["Si", 0.1667, 0.8333, 0.3697], ["Si", 0.0, 0.0, 0.3697], ["Si", 0.1667, 0.3333, 0.3697], ["Si", 0.3333, 0.6667, 0.3697], ["Si", 0.3333, 0.1667, 0.3697], ["Si", 0.5, 0.5, 0.3697], ["Si", 0.6667, 0.8333, 0.3697], ["Si", 0.5, 1.0, 0.3697], ["Si", 0.6667, 0.3333, 0.3697], ["Si", 0.8333, 0.6667, 0.3697], ["Si", 0.8333, 0.1667, 0.3697], ["C", 0.1667, 0.6667, 0.3562], ["C", 0.3333, 0.0, 0.3562], ["C", 0.1667, 0.1667, 0.3562], ["C", 0.3333, 0.5, 0.3562], ["C", 0.5, 0.8333, 0.3562], ["C", 0.5, 0.3333, 0.3562], ["C", 0.6667, 0.6667, 0.3562], ["C", 0.8333, 0.0, 0.3562], ["C", 0.6667, 0.1667, 0.3562], ["C", 0.8333, 0.5, 0.3562], ["C", 0.0, 0.8333, 0.3562], ["C", 0.0, 0.3333, 0.3562], ["H", 0.1667, 0.6667, 0.3334], ["H", 0.3333, 0.0, 0.3334], ["H", 0.1667, 0.1667, 0.3334], ["H", 0.3333, 0.5, 0.3334], ["H", 0.5, 0.8333, 0.3334], ["H", 0.5, 0.3333, 0.3334], ["H", 0.6667, 0.6667, 0.3334], ["H", 0.8333, 0.0, 0.3334], ["H", 0.6667, 0.1667, 0.3334], ["H", 0.8333, 0.5, 0.3334], ["H", 0.0, 0.8333, 0.3334], ["H", 0.0, 0.3333, 0.3334], ["Si", 0.0096, 0.5058, 0.9964], ["Si", 0.1648, 0.8383, 0.9994], ["Si", 0.0049, 0.0112, 0.9997], ["Si", 0.1701, 0.3372, 0.0015], ["Si", 0.3353, 0.6711, 0.0011], ["Si", 0.3341, 0.1686, 0.001], ["Si", 0.5017, 0.5028, 0.001], ["Si", 0.6677, 0.8363, 0.0006], ["Si", 0.5, 0.0, 0.001], ["Si", 0.6687, 0.3371, 0.0], ["Si", 0.8345, 0.6703, 0.0005], ["Si", 0.8334, 0.1741, 0.9982], ["C", 0.1676, 0.6714, 0.0127], ["C", 0.3339, 0.0016, 0.0133], ["C", 0.1701, 0.1708, 0.015], ["C", 0.3362, 0.5045, 0.0139], ["C", 0.5021, 0.836, 0.0148], ["C", 0.5029, 0.3357, 0.0135], ["C", 0.6682, 0.6698, 0.0139], ["C", 0.8345, 0.0065, 0.012], ["C", 0.667, 0.1705, 0.0127], ["C", 0.8381, 0.5027, 0.0119], ["C", 0.9989, 0.8388, 0.0129], ["C", 0.001, 0.3371, 0.0124], ["Si", 0.1661, 0.6671, 0.0532], ["Si", 0.333, 0.9998, 0.0537], ["Si", 0.167, 0.167, 0.0543], ["Si", 0.334, 0.5008, 0.054], ["Si", 0.5002, 0.8336, 0.0543], ["Si", 0.5007, 0.3336, 0.0539], ["Si", 0.6669, 0.6674, 0.0539], ["Si", 0.8338, 0.0016, 0.0531], ["Si", 0.667, 0.1677, 0.0535], ["Si", 0.8347, 0.5002, 0.0531], ["Si", 0.9997, 0.8344, 0.0534], ["Si", 0.9997, 0.3341, 0.0531], ["C", 0.1667, 0.5, 0.067], ["C", 0.3333, 0.8333, 0.067], ["C", 0.1667, 1.0, 0.067], ["C", 0.3333, 0.3333, 0.067], ["C", 0.5, 0.6667, 0.067], ["C", 0.5, 0.1667, 0.067], ["C", 0.6667, 0.5, 0.067], ["C", 0.8333, 0.8333, 0.067], ["C", 0.6667, 1.0, 0.067], ["C", 0.8333, 0.3333, 0.067], ["C", 0.0, 0.6667, 0.067], ["C", 0.0, 0.1667, 0.067], ["Si", 0.1667, 0.5, 0.1074], ["Si", 0.3333, 0.8333, 0.1074], ["Si", 0.1667, 1.0, 0.1074], ["Si", 0.3333, 0.3333, 0.1074], ["Si", 0.5, 0.6667, 0.1074], ["Si", 0.5, 0.1667, 0.1074], ["Si", 0.6667, 0.5, 0.1074], ["Si", 0.8333, 0.8333, 0.1074], ["Si", 0.6667, 1.0, 0.1074], ["Si", 0.8333, 0.3333, 0.1074], ["Si", 0.0, 0.6667, 0.1074], ["Si", 0.0, 0.1667, 0.1074], ["C", 0.1667, 0.6667, 0.1208], ["C", 0.3333, 0.0, 0.1208], ["C", 0.1667, 0.1667, 0.1208], ["C", 0.3333, 0.5, 0.1208], ["C", 0.5, 0.8333, 0.1208], ["C", 0.5, 0.3333, 0.1208], ["C", 0.6667, 0.6667, 0.1208], ["C", 0.8333, 0.0, 0.1208], ["C", 0.6667, 0.1667, 0.1208], ["C", 0.8333, 0.5, 0.1208], ["C", 0.0, 0.8333, 0.1208], ["C", 0.0, 0.3333, 0.1208], ["Si", 0.1667, 0.6667, 0.1611], ["Si", 0.3333, 0.0, 0.1611], ["Si", 0.1667, 0.1667, 0.1611], ["Si", 0.3333, 0.5, 0.1611], ["Si", 0.5, 0.8333, 0.1611], ["Si", 0.5, 0.3333, 0.1611], ["Si", 0.6667, 0.6667, 0.1611], ["Si", 0.8333, 0.0, 0.1611], ["Si", 0.6667, 0.1667, 0.1611], ["Si", 0.8333, 0.5, 0.1611], ["Si", 0.0, 0.8333, 0.1611], ["Si", 0.0, 0.3333, 0.1611], ["C", 1.0, 0.5, 0.1744], ["C", 0.1667, 0.8333, 0.1744], ["C", 0.0, 0.0, 0.1744], ["C", 0.1667, 0.3333, 0.1744], ["C", 0.3333, 0.6667, 0.1744], ["C", 0.3333, 0.1667, 0.1744], ["C", 0.5, 0.5, 0.1744], ["C", 0.6667, 0.8333, 0.1744], ["C", 0.5, 1.0, 0.1744], ["C", 0.6667, 0.3333, 0.1744], ["C", 0.8333, 0.6667, 0.1744], ["C", 0.8333, 0.1667, 0.1744], ["Si", 1.0, 0.5, 0.2148], ["Si", 0.1667, 0.8333, 0.2148], ["Si", 0.0, 0.0, 0.2148], ["Si", 0.1667, 0.3333, 0.2148], ["Si", 0.3333, 0.6667, 0.2148], ["Si", 0.3333, 0.1667, 0.2148], ["Si", 0.5, 0.5, 0.2148], ["Si", 0.6667, 0.8333, 0.2148], ["Si", 0.5, 1.0, 0.2148], ["Si", 0.6667, 0.3333, 0.2148], ["Si", 0.8333, 0.6667, 0.2148], ["Si", 0.8333, 0.1667, 0.2148], ["C", 0.1667, 0.6667, 0.2282], ["C", 0.3333, 0.0, 0.2282], ["C", 0.1667, 0.1667, 0.2282], ["C", 0.3333, 0.5, 0.2282], ["C", 0.5, 0.8333, 0.2282], ["C", 0.5, 0.3333, 0.2282], ["C", 0.6667, 0.6667, 0.2282], ["C", 0.8333, 0.0, 0.2282], ["C", 0.6667, 0.1667, 0.2282], ["C", 0.8333, 0.5, 0.2282], ["C", 0.0, 0.8333, 0.2282], ["C", 0.0, 0.3333, 0.2282], ["H", 0.1667, 0.6667, 0.2511], ["H", 0.3333, 0.0, 0.2511], ["H", 0.1667, 0.1667, 0.2511], ["H", 0.3333, 0.5, 0.2511], ["H", 0.5, 0.8333, 0.2511], ["H", 0.5, 0.3333, 0.2511], ["H", 0.6667, 0.6667, 0.2511], ["H", 0.8333, 0.0, 0.2511], ["H", 0.6667, 0.1667, 0.2511], ["H", 0.8333, 0.5, 0.2511], ["H", 0.0, 0.8333, 0.2511], ["H", 0.0, 0.3333, 0.2511], ["Si", 0.3553, 0.9053, 0.7378], ["Ge", 0.9901, 0.0542, 0.7413], ["Ge", 0.4546, 0.5015, 0.7806], ["O", 0.326, 0.168, 0.9662], ["O", 0.0231, 0.0449, 0.9653], ["Ge", 0.4506, 0.365, 0.6423], ["O", 0.7508, 0.2065, 0.7698], ["O", 0.0807, 0.3809, 0.9138], ["Ge", 0.6107, 0.2947, 0.6885], ["O", 0.2535, 0.3943, 0.8692], ["O", 0.2586, 0.0616, 0.6647], ["O", 0.7488, 0.3474, 0.714], ["O", 0.2988, 0.3453, 0.7691], ["O", 0.1599, 0.0033, 0.8673], ["O", 0.1821, 0.5488, 0.667], ["O", 0.0286, 0.508, 0.9621], ["O", 0.5136, 0.0198, 0.6184], ["O", 0.6676, 0.8211, 0.6204], ["O", 0.3467, 0.683, 0.9663], ["O", 0.328, 0.8298, 0.6635], ["O", 0.5323, 0.9775, 0.7394], ["Si", 0.7425, 0.864, 0.8599], ["O", 0.6594, 0.2032, 0.8554], ["O", 0.6442, 0.5516, 0.9152], ["O", 0.7973, 0.1683, 0.6197], ["O", 0.213, 0.6428, 0.8984], ["O", 0.345, 0.2044, 0.6184], ["O", 0.4455, 0.6458, 0.7651], ["O", 0.8795, 0.8676, 0.8764], ["O", 0.6713, 0.3478, 0.9622], ["O", 0.6073, 0.5019, 0.7675], ["Ge", 0.9995, 0.4556, 0.6567], ["Si", 0.3308, 0.6849, 0.6539], ["O", 0.9183, 0.2858, 0.6728], ["O", 0.8743, 0.512, 0.6674], ["O", 0.2527, 0.2654, 0.9176], ["Si", 0.1441, 0.3288, 0.7793], ["Ge", 0.2759, 0.6365, 0.7659], ["O", 0.4482, 0.5126, 0.818], ["Ge", 0.0511, 0.5302, 0.922], ["O", 0.5189, 0.9809, 0.8], ["Si", 0.154, 0.3053, 0.8963], ["O", 0.6207, 0.1688, 0.6658], ["O", 0.144, 0.307, 0.6188], ["Ge", 0.1831, 0.0371, 0.8309], ["O", 0.2678, 0.9397, 0.8226], ["Ge", 0.1516, 0.1727, 0.6412], ["O", 0.0424, 0.0157, 0.6189], ["O", 0.0136, 0.1844, 0.7666], ["O", 0.3163, 0.2186, 0.8271], ["Ge", 0.2946, 0.3672, 0.8347], ["O", 0.2913, 0.9485, 0.711], ["O", 0.1753, 0.8422, 0.6188], ["Ge", 0.8844, 0.1097, 0.6814], ["Ge", 0.5012, 0.8331, 0.9517], ["Ge", 0.8624, 0.8938, 0.7958], ["O", 0.7585, 0.8939, 0.8263], ["Ge", 0.6054, 0.0586, 0.8793], ["O", 0.03, 0.0984, 0.6694], ["Ge", 0.6358, 0.0121, 0.7713], ["O", 0.5133, 0.4974, 0.9662], ["O", 0.8205, 0.1862, 0.963], ["O", 0.0721, 0.9511, 0.9193], ["O", 0.8215, 0.6601, 0.9654], ["O", 0.4274, 0.9164, 0.8728], ["Ge", 0.7774, 0.3477, 0.7497], ["Ge", 0.7551, 0.2573, 0.937], ["Ge", 0.864, 0.6664, 0.6558], ["O", 0.4858, 0.7058, 0.6645], ["O", 0.276, 0.73, 0.7356], ["Ge", 0.6547, 0.5626, 0.8783], ["O", 0.5102, 0.5068, 0.6184], ["O", 0.5981, 0.4175, 0.6651], ["O", 0.1291, 0.4616, 0.7649], ["O", 0.1832, 0.3376, 0.9672], ["O", 0.6253, 0.1239, 0.9151], ["Si", 0.1267, 0.8415, 0.9311], ["O", 0.5258, 0.3888, 0.864], ["O", 0.156, 0.1219, 0.7223], ["O", 0.7424, 0.7219, 0.6672], ["O", 0.0275, 0.1411, 0.8877], ["O", 0.8445, 0.6619, 0.619], ["O", 0.1459, 0.3459, 0.8137], ["O", 0.034, 0.0124, 0.812], ["O", 0.7444, 0.937, 0.7727], ["Si", 0.657, 0.8031, 0.6551], ["O", 0.797, 0.5379, 0.8644], ["Si", 0.3421, 0.9025, 0.7975], ["O", 0.8703, 0.0736, 0.7177], ["Ge", 0.7562, 0.5464, 0.79], ["O", 0.7231, 0.9672, 0.6673], ["O", 0.946, 0.898, 0.7601], ["Ge", 0.1878, 0.191, 0.9508], ["O", 0.288, 0.8991, 0.9189], ["O", 0.5044, 0.9888, 0.9661], ["O", 0.0146, 0.6791, 0.9214], ["O", 0.2976, 0.3148, 0.6627], ["O", 0.6547, 0.8332, 0.9655], ["Ge", 0.2787, 0.1008, 0.7028], ["Ge", 0.2011, 0.8798, 0.655], ["O", 0.6978, 0.3938, 0.8119], ["Si", 0.0344, 0.9919, 0.8879], ["O", 0.3286, 0.6664, 0.6195], ["Ge", 0.6682, 0.3672, 0.8487], ["O", 0.8547, 0.4067, 0.9162], ["O", 0.8646, 0.5166, 0.7643], ["O", 0.6173, 0.6953, 0.8672], ["O", 0.1498, 0.8485, 0.9655], ["O", 0.0297, 0.7965, 0.6702], ["O", 0.4568, 0.239, 0.7095], ["O", 0.0015, 0.4868, 0.6198], ["O", 0.7161, 0.9854, 0.875], ["O", 0.308, 0.9536, 0.7669], ["Ge", 0.669, 0.5186, 0.9492], ["O", 0.6538, 0.308, 0.6176], ["Si", 0.3425, 0.8085, 0.8998], ["Si", 0.6501, 0.1645, 0.6321], ["O", 0.8322, 0.7141, 0.8046], ["O", 0.4839, 0.8125, 0.9157], ["O", 0.2709, 0.7269, 0.7965]]}, "structure_after_r2scan": {"lattice_angstrom": [[9.228, 5.328, 0.0], [-9.228, 5.328, 0.0], [0.0, 0.0, 46.889]], "sites_fractional": [["Si", 0.9991, 0.4958, 0.5852], ["Si", 0.1668, 0.8333, 0.5844], ["Si", 0.007, 0.0013, 0.5847], ["Si", 0.1608, 0.3271, 0.5842], ["Si", 0.331, 0.6643, 0.5849], ["Si", 0.3358, 0.1711, 0.5831], ["Si", 0.5011, 0.4996, 0.5838], ["Si", 0.6667, 0.8295, 0.5858], ["Si", 0.4988, 0.9982, 0.583], ["Si", 0.6653, 0.3295, 0.5827], ["Si", 0.835, 0.6644, 0.5846], ["Si", 0.828, 0.1645, 0.5846], ["C", 0.1651, 0.6648, 0.5716], ["C", 0.3329, 0.0009, 0.5712], ["C", 0.1684, 0.1669, 0.5699], ["C", 0.3311, 0.4972, 0.5719], ["C", 0.4998, 0.8306, 0.5718], ["C", 0.5019, 0.3347, 0.5702], ["C", 0.668, 0.6658, 0.5714], ["C", 0.8345, 0.999, 0.573], ["C", 0.6649, 0.1639, 0.5693], ["C", 0.8334, 0.4974, 0.5714], ["C", 0.9999, 0.8319, 0.5712], ["C", 0.9965, 0.33, 0.5712], ["Si", 0.166, 0.666, 0.5311], ["Si", 0.333, 0.0002, 0.5307], ["Si", 0.1669, 0.1667, 0.5303], ["Si", 0.3326, 0.4993, 0.5311], ["Si", 0.5001, 0.8326, 0.5311], ["Si", 0.5003, 0.3336, 0.5303], ["Si", 0.667, 0.6667, 0.531], ["Si", 0.8335, 0.9998, 0.5316], ["Si", 0.6666, 0.1662, 0.53], ["Si", 0.8335, 0.4995, 0.5309], ["Si", 0.9998, 0.833, 0.5309], ["Si", 0.999, 0.3326, 0.5309], ["C", 0.1667, 0.5, 0.5174], ["C", 0.3333, 0.8333, 0.5174], ["C", 0.1667, 1.0, 0.5174], ["C", 0.3333, 0.3333, 0.5174], ["C", 0.5, 0.6667, 0.5174], ["C", 0.5, 0.1667, 0.5174], ["C", 0.6667, 0.5, 0.5174], ["C", 0.8333, 0.8333, 0.5174], ["C", 0.6667, 1.0, 0.5174], ["C", 0.8333, 0.3333, 0.5174], ["C", 0.0, 0.6667, 0.5174], ["C", 0.0, 0.1667, 0.5174], ["Si", 0.1667, 0.5, 0.477], ["Si", 0.3333, 0.8333, 0.477], ["Si", 0.1667, 1.0, 0.477], ["Si", 0.3333, 0.3333, 0.477], ["Si", 0.5, 0.6667, 0.477], ["Si", 0.5, 0.1667, 0.477], ["Si", 0.6667, 0.5, 0.477], ["Si", 0.8333, 0.8333, 0.477], ["Si", 0.6667, 1.0, 0.477], ["Si", 0.8333, 0.3333, 0.477], ["Si", 0.0, 0.6667, 0.477], ["Si", 0.0, 0.1667, 0.477], ["C", 0.1667, 0.6667, 0.4636], ["C", 0.3333, 0.0, 0.4636], ["C", 0.1667, 0.1667, 0.4636], ["C", 0.3333, 0.5, 0.4636], ["C", 0.5, 0.8333, 0.4636], ["C", 0.5, 0.3333, 0.4636], ["C", 0.6667, 0.6667, 0.4636], ["C", 0.8333, 0.0, 0.4636], ["C", 0.6667, 0.1667, 0.4636], ["C", 0.8333, 0.5, 0.4636], ["C", 0.0, 0.8333, 0.4636], ["C", 0.0, 0.3333, 0.4636], ["Si", 0.1667, 0.6667, 0.4233], ["Si", 0.3333, 0.0, 0.4233], ["Si", 0.1667, 0.1667, 0.4233], ["Si", 0.3333, 0.5, 0.4233], ["Si", 0.5, 0.8333, 0.4233], ["Si", 0.5, 0.3333, 0.4233], ["Si", 0.6667, 0.6667, 0.4233], ["Si", 0.8333, 0.0, 0.4233], ["Si", 0.6667, 0.1667, 0.4233], ["Si", 0.8333, 0.5, 0.4233], ["Si", 0.0, 0.8333, 0.4233], ["Si", 0.0, 0.3333, 0.4233], ["C", 1.0, 0.5, 0.41], ["C", 0.1667, 0.8333, 0.41], ["C", 0.0, 0.0, 0.41], ["C", 0.1667, 0.3333, 0.41], ["C", 0.3333, 0.6667, 0.41], ["C", 0.3333, 0.1667, 0.41], ["C", 0.5, 0.5, 0.41], ["C", 0.6667, 0.8333, 0.41], ["C", 0.5, 1.0, 0.41], ["C", 0.6667, 0.3333, 0.41], ["C", 0.8333, 0.6667, 0.41], ["C", 0.8333, 0.1667, 0.41], ["Si", 1.0, 0.5, 0.3697], ["Si", 0.1667, 0.8333, 0.3697], ["Si", 0.0, 0.0, 0.3697], ["Si", 0.1667, 0.3333, 0.3697], ["Si", 0.3333, 0.6667, 0.3697], ["Si", 0.3333, 0.1667, 0.3697], ["Si", 0.5, 0.5, 0.3697], ["Si", 0.6667, 0.8333, 0.3697], ["Si", 0.5, 1.0, 0.3697], ["Si", 0.6667, 0.3333, 0.3697], ["Si", 0.8333, 0.6667, 0.3697], ["Si", 0.8333, 0.1667, 0.3697], ["C", 0.1667, 0.6667, 0.3562], ["C", 0.3333, 0.0, 0.3562], ["C", 0.1667, 0.1667, 0.3562], ["C", 0.3333, 0.5, 0.3562], ["C", 0.5, 0.8333, 0.3562], ["C", 0.5, 0.3333, 0.3562], ["C", 0.6667, 0.6667, 0.3562], ["C", 0.8333, 0.0, 0.3562], ["C", 0.6667, 0.1667, 0.3562], ["C", 0.8333, 0.5, 0.3562], ["C", 0.0, 0.8333, 0.3562], ["C", 0.0, 0.3333, 0.3562], ["H", 0.1667, 0.6667, 0.3334], ["H", 0.3333, 0.0, 0.3334], ["H", 0.1667, 0.1667, 0.3334], ["H", 0.3333, 0.5, 0.3334], ["H", 0.5, 0.8333, 0.3334], ["H", 0.5, 0.3333, 0.3334], ["H", 0.6667, 0.6667, 0.3334], ["H", 0.8333, 0.0, 0.3334], ["H", 0.6667, 0.1667, 0.3334], ["H", 0.8333, 0.5, 0.3334], ["H", 0.0, 0.8333, 0.3334], ["H", 0.0, 0.3333, 0.3334], ["Si", 0.0073, 0.5019, 0.9968], ["Si", 0.1627, 0.8349, 0.9995], ["Si", 0.003, 0.0079, 0.9999], ["Si", 0.1687, 0.3352, 0.0015], ["Si", 0.3335, 0.6685, 0.0012], ["Si", 0.333, 0.1664, 0.0011], ["Si", 0.5004, 0.5004, 0.0009], ["Si", 0.6665, 0.8336, 0.0007], ["Si", 0.4984, 0.9976, 0.001], ["Si", 0.6666, 0.334, 0.0002], ["Si", 0.8327, 0.6672, 0.0004], ["Si", 0.8314, 0.1705, 0.9984], ["C", 0.1659, 0.6688, 0.0127], ["C", 0.3323, 0.9992, 0.0132], ["C", 0.1687, 0.1687, 0.015], ["C", 0.3348, 0.5023, 0.0138], ["C", 0.5009, 0.8339, 0.0148], ["C", 0.5012, 0.3335, 0.0136], ["C", 0.6671, 0.6676, 0.0139], ["C", 0.8331, 0.0037, 0.0121], ["C", 0.6652, 0.1679, 0.0128], ["C", 0.8365, 0.5, 0.0119], ["C", 0.9975, 0.8361, 0.0129], ["C", 0.9995, 0.3341, 0.0125], ["Si", 0.1659, 0.6667, 0.0532], ["Si", 0.3328, 0.9993, 0.0536], ["Si", 0.1668, 0.1667, 0.0542], ["Si", 0.3339, 0.5005, 0.0539], ["Si", 0.5, 0.8332, 0.0542], ["Si", 0.5003, 0.3332, 0.0539], ["Si", 0.6666, 0.667, 0.0539], ["Si", 0.8335, 0.0011, 0.0532], ["Si", 0.6666, 0.1672, 0.0535], ["Si", 0.8344, 0.4997, 0.053], ["Si", 0.9993, 0.8339, 0.0534], ["Si", 0.9994, 0.3333, 0.0531], ["C", 0.1667, 0.5, 0.067], ["C", 0.3333, 0.8333, 0.067], ["C", 0.1667, 1.0, 0.067], ["C", 0.3333, 0.3333, 0.067], ["C", 0.5, 0.6667, 0.067], ["C", 0.5, 0.1667, 0.067], ["C", 0.6667, 0.5, 0.067], ["C", 0.8333, 0.8333, 0.067], ["C", 0.6667, 1.0, 0.067], ["C", 0.8333, 0.3333, 0.067], ["C", 0.0, 0.6667, 0.067], ["C", 0.0, 0.1667, 0.067], ["Si", 0.1667, 0.5, 0.1074], ["Si", 0.3333, 0.8333, 0.1074], ["Si", 0.1667, 1.0, 0.1074], ["Si", 0.3333, 0.3333, 0.1074], ["Si", 0.5, 0.6667, 0.1074], ["Si", 0.5, 0.1667, 0.1074], ["Si", 0.6667, 0.5, 0.1074], ["Si", 0.8333, 0.8333, 0.1074], ["Si", 0.6667, 1.0, 0.1074], ["Si", 0.8333, 0.3333, 0.1074], ["Si", 0.0, 0.6667, 0.1074], ["Si", 0.0, 0.1667, 0.1074], ["C", 0.1667, 0.6667, 0.1208], ["C", 0.3333, 0.0, 0.1208], ["C", 0.1667, 0.1667, 0.1208], ["C", 0.3333, 0.5, 0.1208], ["C", 0.5, 0.8333, 0.1208], ["C", 0.5, 0.3333, 0.1208], ["C", 0.6667, 0.6667, 0.1208], ["C", 0.8333, 0.0, 0.1208], ["C", 0.6667, 0.1667, 0.1208], ["C", 0.8333, 0.5, 0.1208], ["C", 0.0, 0.8333, 0.1208], ["C", 0.0, 0.3333, 0.1208], ["Si", 0.1667, 0.6667, 0.1611], ["Si", 0.3333, 0.0, 0.1611], ["Si", 0.1667, 0.1667, 0.1611], ["Si", 0.3333, 0.5, 0.1611], ["Si", 0.5, 0.8333, 0.1611], ["Si", 0.5, 0.3333, 0.1611], ["Si", 0.6667, 0.6667, 0.1611], ["Si", 0.8333, 0.0, 0.1611], ["Si", 0.6667, 0.1667, 0.1611], ["Si", 0.8333, 0.5, 0.1611], ["Si", 0.0, 0.8333, 0.1611], ["Si", 0.0, 0.3333, 0.1611], ["C", 1.0, 0.5, 0.1744], ["C", 0.1667, 0.8333, 0.1744], ["C", 0.0, 0.0, 0.1744], ["C", 0.1667, 0.3333, 0.1744], ["C", 0.3333, 0.6667, 0.1744], ["C", 0.3333, 0.1667, 0.1744], ["C", 0.5, 0.5, 0.1744], ["C", 0.6667, 0.8333, 0.1744], ["C", 0.5, 1.0, 0.1744], ["C", 0.6667, 0.3333, 0.1744], ["C", 0.8333, 0.6667, 0.1744], ["C", 0.8333, 0.1667, 0.1744], ["Si", 1.0, 0.5, 0.2148], ["Si", 0.1667, 0.8333, 0.2148], ["Si", 0.0, 0.0, 0.2148], ["Si", 0.1667, 0.3333, 0.2148], ["Si", 0.3333, 0.6667, 0.2148], ["Si", 0.3333, 0.1667, 0.2148], ["Si", 0.5, 0.5, 0.2148], ["Si", 0.6667, 0.8333, 0.2148], ["Si", 0.5, 1.0, 0.2148], ["Si", 0.6667, 0.3333, 0.2148], ["Si", 0.8333, 0.6667, 0.2148], ["Si", 0.8333, 0.1667, 0.2148], ["C", 0.1667, 0.6667, 0.2282], ["C", 0.3333, 0.0, 0.2282], ["C", 0.1667, 0.1667, 0.2282], ["C", 0.3333, 0.5, 0.2282], ["C", 0.5, 0.8333, 0.2282], ["C", 0.5, 0.3333, 0.2282], ["C", 0.6667, 0.6667, 0.2282], ["C", 0.8333, 0.0, 0.2282], ["C", 0.6667, 0.1667, 0.2282], ["C", 0.8333, 0.5, 0.2282], ["C", 0.0, 0.8333, 0.2282], ["C", 0.0, 0.3333, 0.2282], ["H", 0.1667, 0.6667, 0.2511], ["H", 0.3333, 0.0, 0.2511], ["H", 0.1667, 0.1667, 0.2511], ["H", 0.3333, 0.5, 0.2511], ["H", 0.5, 0.8333, 0.2511], ["H", 0.5, 0.3333, 0.2511], ["H", 0.6667, 0.6667, 0.2511], ["H", 0.8333, 0.0, 0.2511], ["H", 0.6667, 0.1667, 0.2511], ["H", 0.8333, 0.5, 0.2511], ["H", 0.0, 0.8333, 0.2511], ["H", 0.0, 0.3333, 0.2511], ["Si", 0.3222, 0.8651, 0.7382], ["Ge", 0.9767, 0.0319, 0.7404], ["Ge", 0.4257, 0.4766, 0.7807], ["O", 0.3246, 0.166, 0.9662], ["O", 0.0208, 0.04, 0.9654], ["Ge", 0.4459, 0.3548, 0.6422], ["O", 0.7107, 0.1548, 0.7692], ["O", 0.0612, 0.3575, 0.9139], ["Ge", 0.5967, 0.2715, 0.6888], ["O", 0.2341, 0.3756, 0.8693], ["O", 0.2582, 0.052, 0.6659], ["O", 0.7357, 0.3175, 0.7141], ["O", 0.2719, 0.3166, 0.7698], ["O", 0.1357, 0.9699, 0.8669], ["O", 0.1774, 0.5399, 0.6665], ["O", 0.0264, 0.4994, 0.9626], ["O", 0.5107, 0.0143, 0.618], ["O", 0.6639, 0.8167, 0.6204], ["O", 0.3452, 0.68, 0.9665], ["O", 0.3232, 0.8206, 0.6636], ["O", 0.4968, 0.921, 0.7388], ["Si", 0.7284, 0.8432, 0.8588], ["O", 0.6317, 0.1797, 0.8553], ["O", 0.6477, 0.5475, 0.9149], ["O", 0.7952, 0.1638, 0.6196], ["O", 0.2081, 0.6231, 0.9006], ["O", 0.3411, 0.197, 0.6186], ["O", 0.4049, 0.6159, 0.7662], ["O", 0.8588, 0.8447, 0.8775], ["O", 0.6662, 0.3406, 0.9622], ["O", 0.5804, 0.4848, 0.7668], ["Ge", 0.9943, 0.4486, 0.6564], ["Si", 0.3265, 0.6765, 0.6536], ["O", 0.914, 0.2784, 0.6726], ["O", 0.8678, 0.5033, 0.6673], ["O", 0.2394, 0.2486, 0.9172], ["Si", 0.1156, 0.2928, 0.7807], ["Ge", 0.2311, 0.5974, 0.7669], ["O", 0.425, 0.4853, 0.8182], ["Ge", 0.0421, 0.5139, 0.923], ["O", 0.4911, 0.9222, 0.7998], ["Si", 0.1365, 0.2841, 0.8964], ["O", 0.616, 0.1552, 0.6653], ["O", 0.1366, 0.3034, 0.6187], ["Ge", 0.1674, 0.0081, 0.8308], ["O", 0.2633, 0.9202, 0.824], ["Ge", 0.1449, 0.1704, 0.6408], ["O", 0.0407, 0.0126, 0.6189], ["O", 0.9874, 0.1448, 0.7686], ["O", 0.2973, 0.1919, 0.8287], ["Ge", 0.2746, 0.3403, 0.8355], ["O", 0.2616, 0.9169, 0.7123], ["O", 0.1735, 0.8379, 0.6187], ["Ge", 0.8787, 0.102, 0.681], ["Ge", 0.4999, 0.8293, 0.9521], ["Ge", 0.8492, 0.8617, 0.7938], ["O", 0.7552, 0.8698, 0.8253], ["Ge", 0.5908, 0.0379, 0.8791], ["O", 0.0257, 0.092, 0.6693], ["Ge", 0.6033, 0.957, 0.7701], ["O", 0.5127, 0.4943, 0.966], ["O", 0.816, 0.1791, 0.9632], ["O", 0.0587, 0.9312, 0.9193], ["O", 0.8187, 0.6542, 0.9653], ["O", 0.4139, 0.8932, 0.873], ["Ge", 0.7489, 0.3024, 0.7501], ["Ge", 0.746, 0.244, 0.937], ["Ge", 0.86, 0.6588, 0.6556], ["O", 0.4808, 0.6964, 0.6642], ["O", 0.228, 0.6891, 0.7365], ["Ge", 0.6368, 0.5446, 0.878], ["O", 0.5102, 0.4999, 0.619], ["O", 0.5851, 0.3988, 0.6669], ["O", 0.0899, 0.4196, 0.7663], ["O", 0.1829, 0.3346, 0.9671], ["O", 0.6215, 0.1088, 0.9146], ["Si", 0.1183, 0.8269, 0.9313], ["O", 0.5004, 0.3678, 0.8661], ["O", 0.1472, 0.1083, 0.7229], ["O", 0.736, 0.7114, 0.6669], ["O", 0.0146, 0.1192, 0.8872], ["O", 0.8429, 0.6594, 0.619], ["O", 0.1217, 0.3113, 0.815], ["O", 0.0259, 0.9762, 0.809], ["O", 0.7177, 0.889, 0.7713], ["Si", 0.6516, 0.7937, 0.6549], ["O", 0.7712, 0.5133, 0.8623], ["Si", 0.3172, 0.8645, 0.7982], ["O", 0.8656, 0.0681, 0.7175], ["Ge", 0.7233, 0.5114, 0.7894], ["O", 0.7177, 0.9566, 0.6678], ["O", 0.9304, 0.8708, 0.7574], ["Ge", 0.1845, 0.1864, 0.9514], ["O", 0.2799, 0.8836, 0.919], ["O", 0.5029, 0.9852, 0.9661], ["O", 0.0086, 0.6643, 0.9215], ["O", 0.2919, 0.3078, 0.6621], ["O", 0.6533, 0.8298, 0.9656], ["Ge", 0.2665, 0.0781, 0.7039], ["Ge", 0.1972, 0.8717, 0.6549], ["O", 0.649, 0.359, 0.8116], ["Si", 0.0167, 0.9677, 0.8882], ["O", 0.326, 0.6616, 0.6193], ["Ge", 0.6351, 0.3406, 0.8487], ["O", 0.8449, 0.3958, 0.9169], ["O", 0.8291, 0.4685, 0.7657], ["O", 0.5991, 0.6764, 0.8662], ["O", 0.1444, 0.8401, 0.9655], ["O", 0.0255, 0.7888, 0.67], ["O", 0.4473, 0.2083, 0.7114], ["O", 0.9978, 0.4851, 0.6198], ["O", 0.7036, 0.9698, 0.8719], ["O", 0.2893, 0.9224, 0.7679], ["Ge", 0.667, 0.5123, 0.9491], ["O", 0.6499, 0.3027, 0.6178], ["Si", 0.3342, 0.7904, 0.9008], ["Si", 0.6469, 0.1583, 0.6316], ["O", 0.8201, 0.6829, 0.8021], ["O", 0.4809, 0.8039, 0.9161], ["O", 0.2247, 0.6877, 0.7974]]}, "definitions": "The barrier for holes is the channel's valence edge less the insulator's, and that for electrons is the insulator's conduction edge less the channel's. By our own rule, the glass's valence edge passes over one filled level for every 20 anions, which in oxides usually puts it 0.2 to 0.7 eV under the highest, and with nitrogen can put it further. Its conduction edge passes over up to as many empty levels that are spread over fewer than ten atoms.", "run_times": ["r²SCAN and HSE06 on the channel's crystal (8 atoms): 8 s on 16 vCPUs (Intel Xeon).", "melt, quench and vibrations of the glass with PET-MAD, 6 runs (111 atoms): 1,515 to 1,641 s each on 4 vCPUs (AMD EPYC).", "r²SCAN relaxation of the glass in the DFT code, 6 runs (111 atoms): 100 to 684 s each on 16 vCPUs (AMD EPYC).", "levels of the glass in the DFT code, once with HSE06 and twice with dielectric-dependent PBE0, 6 runs (111 atoms): 326 to 715 s each on 16 vCPUs (AMD EPYC, Intel Xeon).", "melt and quench of the insulator on the channel with PET-MAD, 10 runs (288 atoms): 1,111 to 2,542 s each on 16 vCPUs (AMD EPYC).", "r²SCAN relaxation of the stack in the DFT code, 10 runs (384 atoms): 179 to 761 s each on 16 vCPUs (AMD EPYC, Intel Xeon)."]}